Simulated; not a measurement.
{"formula": "Cs2Cu3TiF12", "space_group": "P2_1/c", "property": "electric field gradients and quadrupole couplings", "method": {"name": "r²SCAN+U (U = 3 eV on Cu and 1.4 eV on Ti)", "program": "dft", "known_error": "In our tests on 74 crystals, none a known magnet or with a U, 83 quadrupole couplings lay typically 10% from the measured ones, but small ones can be far off, and in four salts with nearly degenerate d orbitals Fe's Mössbauer splittings were mostly 1.6 to 3 times too large."}, "notes": ["The gradients are for atoms at rest. Vzz is the tensor's principal value of largest size. A coupling is the size of eQVzz/h, for the isotope's tabulated quadrupole moment Q (Stone, IAEA, INDC(NDS)-0833, 2021). A site's number counts its element's sites in the structure's order.", "The gradients are those of the magnetic state, whose order, uneven filling of the orbitals or slight distortion can give a site a gradient or an asymmetry that the structure's symmetry forbids. Where it makes a site's atoms differ, the largest is given. An NQR line leaves out the hyperfine field of that order, which would split it.", "The remaining notes are on the crystal's structure and ground state.", "In our tests on five chlorides and bromides, the gap in r²SCAN with a U was up to 1.5 eV too narrow. We have tested no fluoride, whose gap may be several eV too narrow.", "r²SCAN+U can choose the wrong magnetic order, or give one to a crystal that really has none."], "caution": "The crystal's structure or ground state is in some doubt; see the notes after the results.", "values": {"sites": {"Cs": {"Vzz_1e21_V_per_m2": -2.51, "asymmetry": 0.47, "isotope": "133Cs", "quadrupole_coupling_size_MHz": 0.208, "highest_NQR_line_MHz": 0.044}, "Cu1": {"Vzz_1e21_V_per_m2": -22.4, "asymmetry": 0.02, "Vzz_axis": "at 88° to its shortest bond (to F)", "isotope": "63Cu", "quadrupole_coupling_size_MHz": 119, "highest_NQR_line_MHz": 59.5}, "Cu2": {"Vzz_1e21_V_per_m2": -21.7, "asymmetry": 0.05, "Vzz_axis": "at 86° to its shortest bond (to F)", "isotope": "63Cu", "quadrupole_coupling_size_MHz": 115, "highest_NQR_line_MHz": 57.7}, "Ti": {"Vzz_1e21_V_per_m2": 0.8, "asymmetry": 0.3, "isotope": "49Ti", "quadrupole_coupling_size_MHz": 4.77, "highest_NQR_line_MHz": 1.01}, "F1": {"Vzz_1e21_V_per_m2": 11.8, "asymmetry": 0.36}, "F2": {"Vzz_1e21_V_per_m2": 11.8, "asymmetry": 0.46}, "F3": {"Vzz_1e21_V_per_m2": 10.7, "asymmetry": 0.68}, "F4": {"Vzz_1e21_V_per_m2": 5.09, "asymmetry": 0.28}, "F5": {"Vzz_1e21_V_per_m2": 4.82, "asymmetry": 0.39}, "F6": {"Vzz_1e21_V_per_m2": 4.97, "asymmetry": 0.31}}}, "structure": {"cell": {"a": 7.783, "b": 7.041, "c": 12.23, "beta": 122.15}, "sites": [["Cs", "4e", 0.3405, 0.004, 0.6151], ["Cu", "2a", 0, 0, 0], ["Cu", "4e", 0.0125, 0.2249, 0.2584], ["Ti", "2b", 0.5, 0, 0], ["F", "4e", 0.0308, 0.7149, 0.6052], ["F", "4e", 0.0631, 0.5304, 0.8193], ["F", "4e", 0.0994, 0.1703, 0.1423], ["F", "4e", 0.3334, 0.5455, 0.5651], ["F", "4e", 0.3323, 0.6508, 0.3551], ["F", "4e", 0.3522, 0.2183, 0.9126]], "relaxed_in": "r²SCAN+U (U = 3 eV on Cu and 1.4 eV on Ti)", "starting_structure": "a calculated one from the Materials Project"}, "ground_state": {"method": "r²SCAN+U", "program": "dft", "energy_above_hull_meV_per_atom": 0, "magnetic_order": "antiferromagnetic"}, "notes_on_the_results": {"notes": ["By Löwdin's projections, Cu1's d orbitals hold 9.15 electrons, and dxy + dx²−y² − (dxz + dyz)/2 − dz² is −0.78, with z along the axis of Vzz; Cu2's d orbitals hold 9.15 electrons, and dxy + dx²−y² − (dxz + dyz)/2 − dz² is −0.77, with z along the axis of Vzz. These counts move charge from anions to cations, so they compare only between sites with like neighbours, and to about 0.03 electron. A positive imbalance makes Vzz more positive, but uneven p orbitals, which aren't counted, often outweigh it.", "The remaining notes are on the crystal's structure and ground state.", "The electrons with a U may settle in several states, and this is the lowest that a search found in this cell."]}, "run_times": {"this_property": ["r²SCAN+U single point with electric field gradients (36 atoms, 72 k-points, spin-polarised): 96 s on 16 vCPUs (AMD EPYC).", "r²SCAN+U single point (36 atoms, 72 k-points, spin-polarised): 2.1 min on 16 vCPUs (AMD EPYC).", "Together these used 59 vCPU-minutes."]}}